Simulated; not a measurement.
{"material": "amorphous SiO₂/largely crystalline HfO₂ with an oxide layer of 50% Al and 50% Ce, at 10.9×10¹⁴ cations/cm²", "family": "thinner and thicker dipole layers between amorphous silica and largely crystalline hafnia", "design": {"dopant": "Al", "codopant": "Ce", "share": 50, "cations": 12}, "added_cations_1e14_per_cm2": {"Al": 5.44, "Ce": 5.44}, "method": "Learned potentials made this structure. NEP89 quenched the two films, and PET-MAD relaxed them, and then, with every mass set to 25 u, melted the middle of the stack at 5000 K, held it at 3200 K for 4.5 ps, cooled it to 1400 K in 9 ps and then to 100 K, and relaxed it. r²SCAN at 500 eV (PAW, Γ point, dipole correction) then relaxed it for up to 12 steps, towards 0.12 eV/Å. Atoms tagged 0 stayed where the potentials put them, and those tagged 2 moved as one body. The undoped stacks' and crystalline oxides' values were calculated beforehand in the DFT code, with the same PAW files. A threshold shift is the vacuum step of a blank, which is the same stack with a layer of HfO₂, less this stack's. The blank's layer has as many cations as this one. What HSE06 adds to the blank is taken from a blank with eight. No cell was tested for whether bonds still join the silica to the hafnia.", "check_against_measurements": "At this dose the method failed its check. With La, Al and Y, mean shifts from the blank were 0.37 V off, where predicting no shift gives 0.29, though the three came out in the measured order. From the stack with no layer, which wasn't the check's zero, they were 0.20 V off. The measured values were interpolated or scaled from other doses, and the other elements and quantities are unchecked at this one. Measured with Al alone, in other stacks: +40 mV for each 10¹⁴/cm² (Suarez-Segovia et al., IEEE Electron Device Letters), and +0.12 V for 0.56 nm of its oxide (Zheng et al., IEEE Transactions on Electron Devices, 2022). No measured shift was compared for Ce.", "limits": "There is no silicon channel, gate metal or fixed charge, and the layer was put at the interface by hand. The potentials have no explicit long-range electrostatics. PET-MAD's energies favour large dipoles more than r²SCAN's do, so it probably exaggerates differences between layers. The slab's free faces can set its gap. The melt's height is fixed by an assumed volume for each oxide, which the added thickness mostly repeats.", "note": "This is one small glass. Its step scatters from glass to glass by 0.6 to 1.2 V, depending on the layer, so only the mean of many is a prediction. A state's shares are as the DFT code divides it among the atoms, and another division would give other shares.", "zero_of_the_shifts": "The blank only adds HfO₂ to HfO₂, which should shift nothing, yet its vacuum step lies 0.41 ± 0.05 V from that of the stack with no layer, for an unknown cause. So the zero of these shifts is unsure by about that much, and those from the blank were mostly more negative than the measured ones.", "threshold_shift_of_all_cells_V": {"mean": -0.475, "standard_error": 0.065, "cells": 122, "mean_from_the_stack_with_no_layer": -0.058}, "r2SCAN": {"vacuum_step_hafnia_less_silica_eV": -0.802, "slab_gap_eV": 0.432, "highest_filled_state_shares": {"Si": 0.0, "O": 0.96, "Hf": 0.04, "Al": 0.0, "Ce": 0.0}, "lowest_empty_state_shares": {"Si": 0.0, "O": 0.03, "Hf": 0.0, "Al": 0.0, "Ce": 0.97}, "threshold_shift_V": -0.856, "largest_force_left_eV_per_angstrom": 0.062, "dopants": {"Al": {"effective_coordination_number": 3.98, "oxygen_bond_angstrom": 1.77, "share_of_its_oxygens_on_Si": 0.57, "share_of_its_oxygens_on_Hf": 0.24}, "Ce": {"effective_coordination_number": 5.15, "oxygen_bond_angstrom": 2.255, "share_of_its_oxygens_on_Si": 0.32, "share_of_its_oxygens_on_Hf": 0.64}}, "Si_O_Si_bridges": 37, "oxygens_on_one_Si": 22, "O_O_bonds": 0}, "structure_from_the_learned_potentials": {"cell_angstrom": [10.5, 10.5, 30.0], "elements": "Si O Si Si Si O O O O Si O O Si O O O O O Si O O Si O O Si Si O Si O Si O O O O Si O O Si O Si O O O Si Si O Si Si Si O Si O O O Si O O O O O O O O Si O O O O O Si O O Hf O Hf O O O O O O Hf O O O Hf Hf O Hf O O Hf Hf Hf O O Hf O Hf O O Hf Hf Hf O Hf O O O Hf O O Hf Hf Hf O O O O O O Hf O O Hf O O O O O O O O O O Hf O O Hf Hf O O O O Al O O O O O O Ce Al O Ce O O O O Al O Ce Al O O O Al Ce O O O Al Ce O O O Ce", "tags": "000010011100010000011100110110011101101110000110110000111001101111001000221212122212212122222111211121122122221122122121122111222221111112111111111111111111111111111111111111111", "positions_angstrom": [[8.664, 9.329, 6.202], [10.185, 8.838, 6.141], [7.684, 6.596, 6.055], [7.259, 2.282, 8.481], [7.691, 8.5, 11.684], [2.057, 10.131, 6.123], [5.978, 1.662, 7.687], [8.35, 1.195, 14.53], [0.305, 4.815, 9.842], [2.045, 1.909, 9.145], [9.453, 3.037, 5.208], [3.985, 9.291, 7.598], [4.941, 5.082, 6.228], [7.425, 1.781, 10.032], [10.035, 4.465, 7.457], [1.264, 8.725, 8.187], [8.048, 9.364, 7.722], [1.68, 3.224, 8.254], [7.469, 8.053, 8.522], [1.145, 6.86, 18.565], [3.357, 7.536, 9.39], [0.353, 1.689, 11.466], [6.226, 5.941, 5.712], [8.746, 0.332, 5.592], [5.578, 4.71, 9.248], [5.694, 6.293, 11.913], [8.416, 2.32, 7.366], [7.916, 2.575, 11.486], [4.735, 3.676, 10.144], [5.539, 1.998, 6.142], [4.389, 0.881, 5.871], [0.731, 7.321, 15.227], [3.638, 10.415, 12.537], [6.57, 9.648, 11.959], [3.386, 0.126, 6.913], [2.964, 2.027, 10.476], [0.958, 7.206, 10.403], [2.026, 5.938, 6.076], [9.261, 1.731, 11.763], [9.807, 1.0, 15.177], [6.914, 3.888, 8.764], [6.88, 1.986, 5.219], [7.811, 8.13, 5.454], [4.512, 8.522, 8.9], [0.859, 4.606, 8.371], [3.068, 3.977, 18.365], [1.703, 6.03, 15.44], [1.22, 8.806, 6.565], [0.922, 5.71, 11.062], [5.703, 5.976, 10.294], [9.922, 4.499, 5.828], [8.8, 5.603, 5.433], [1.813, 5.718, 7.677], [5.887, 7.891, 8.381], [2.147, 9.869, 12.074], [10.331, 5.788, 12.218], [4.749, 7.466, 12.483], [4.932, 5.23, 7.832], [3.539, 5.602, 5.61], [1.071, 2.978, 12.132], [0.61, 1.479, 9.848], [0.9, 5.006, 5.312], [4.88, 9.719, 9.912], [1.876, 8.201, 9.588], [7.965, 8.308, 10.064], [8.8, 8.643, 12.844], [4.967, 3.49, 5.918], [1.839, 7.519, 5.823], [2.12, 9.52, 10.505], [8.409, 1.913, 5.795], [7.998, 6.759, 7.67], [3.024, 1.074, 8.156], [6.307, 5.199, 23.266], [7.418, 3.449, 22.975], [10.263, 3.365, 20.577], [10.14, 10.446, 22.778], [8.711, 6.357, 19.328], [7.749, 1.7, 24.789], [2.945, 2.98, 15.725], [4.94, 1.696, 24.741], [10.139, 3.442, 22.774], [3.642, 10.446, 24.364], [0.919, 1.838, 21.211], [2.17, 10.445, 22.972], [7.42, 10.451, 22.976], [8.036, 8.262, 18.587], [1.055, 1.696, 23.255], [2.49, 1.363, 17.94], [1.057, 8.696, 23.257], [2.498, 8.697, 24.787], [2.498, 1.699, 24.781], [8.894, 3.446, 24.362], [1.057, 5.195, 23.256], [4.921, 0.042, 20.548], [9.686, 1.348, 16.778], [8.387, 3.168, 19.757], [6.308, 8.7, 23.264], [5.821, 8.672, 21.012], [7.211, 4.855, 18.868], [6.005, 1.711, 21.197], [4.891, 10.449, 22.781], [5.068, 6.801, 20.565], [2.2, 5.404, 19.513], [8.894, 10.448, 24.364], [7.751, 5.197, 24.792], [9.975, 5.85, 17.77], [10.192, 1.697, 24.734], [4.941, 5.198, 24.74], [2.169, 6.946, 22.974], [6.304, 1.699, 23.265], [3.118, 6.535, 16.139], [0.511, 2.082, 14.807], [3.643, 6.945, 24.366], [3.64, 3.446, 24.364], [4.988, 6.817, 16.994], [10.137, 6.945, 22.774], [4.941, 8.696, 24.737], [8.159, 4.134, 11.703], [2.498, 5.196, 24.786], [6.317, 6.964, 18.764], [2.604, 9.352, 15.551], [8.897, 6.946, 24.365], [7.751, 8.702, 24.791], [3.52, 1.732, 20.477], [4.714, 3.293, 20.729], [1.904, 8.661, 13.105], [4.89, 6.946, 22.781], [10.192, 5.194, 24.731], [4.89, 3.446, 22.782], [2.17, 3.448, 22.969], [10.193, 8.691, 24.733], [8.507, 6.096, 14.275], [3.11, 9.68, 20.016], [3.737, 6.869, 18.97], [3.723, 5.151, 20.857], [8.496, 1.438, 18.451], [7.188, 8.997, 16.971], [7.419, 6.95, 22.981], [1.795, 0.745, 19.732], [2.015, 3.234, 13.908], [5.75, 4.959, 17.184], [4.534, 8.81, 17.186], [0.966, 4.977, 21.118], [5.467, 0.246, 18.704], [5.497, 3.39, 13.35], [5.774, 3.316, 19.04], [2.001, 5.158, 14.121], [5.805, 2.825, 14.961], [0.47, 4.307, 18.846], [7.288, 6.864, 12.041], [5.687, 5.002, 12.842], [8.408, 7.963, 14.958], [5.814, 10.112, 17.1], [0.968, 0.443, 12.313], [4.377, 8.764, 14.268], [6.552, 2.241, 12.378], [0.887, 9.747, 18.662], [6.952, 1.438, 17.044], [8.408, 10.136, 19.193], [1.162, 8.929, 14.672], [8.514, 4.53, 17.433], [5.184, 0.722, 11.186], [6.795, 1.397, 15.264], [2.424, 5.129, 11.273], [5.628, 0.021, 15.313], [5.801, 7.41, 15.232], [3.305, 3.634, 11.163], [4.67, 3.017, 17.139], [0.002, 1.86, 19.03], [9.225, 7.605, 17.087], [3.801, 3.052, 12.829], [8.653, 5.599, 12.561], [2.386, 8.666, 17.918], [6.288, 5.224, 20.931], [10.261, 9.935, 14.988], [0.83, 5.011, 16.38], [1.137, 2.773, 17.195]]}, "structure_after_r2SCAN": {"cell_angstrom": [10.5, 10.5, 30.0], "elements": "Si O Si Si Si O O O O Si O O Si O O O O O Si O O Si O O Si Si O Si O Si O O O O Si O O Si O Si O O O Si Si O Si Si Si O Si O O O Si O O O O O O O O Si O O O O O Si O O Hf O Hf O O O O O O Hf O O O Hf Hf O Hf O O Hf Hf Hf O O Hf O Hf O O Hf Hf Hf O Hf O O O Hf O O Hf Hf Hf O O O O O O Hf O O Hf O O O O O O O O O O Hf O O Hf Hf O O O O Al O O O O O O Ce Al O Ce O O O O Al O Ce Al O O O Al Ce O O O Al Ce O O O Ce", "tags": "000010011100010000011100110110011101101110000110110000111001101111001000221212122212212122222111211121122122221122122121122111222221111112111111111111111111111111111111111111111", "positions_angstrom": [[8.664, 9.329, 6.202], [10.185, 8.838, 6.141], [7.684, 6.596, 6.055], [7.259, 2.282, 8.481], [7.699, 8.414, 11.678], [2.057, 10.131, 6.123], [5.978, 1.662, 7.687], [8.504, 0.949, 14.404], [0.303, 4.787, 9.844], [2.049, 1.902, 9.131], [9.453, 3.037, 5.208], [3.985, 9.291, 7.598], [4.941, 5.082, 6.228], [7.438, 1.737, 10.004], [10.035, 4.465, 7.457], [1.264, 8.725, 8.187], [8.048, 9.364, 7.722], [1.68, 3.224, 8.254], [7.469, 8.053, 8.522], [1.356, 6.522, 18.346], [3.376, 7.508, 9.368], [0.384, 1.574, 11.438], [6.226, 5.941, 5.712], [8.746, 0.332, 5.592], [5.604, 4.687, 9.22], [5.745, 6.181, 11.913], [8.416, 2.32, 7.366], [7.972, 2.478, 11.443], [4.79, 3.615, 10.096], [5.539, 1.998, 6.142], [4.389, 0.881, 5.871], [0.953, 6.973, 15.178], [3.632, 10.308, 12.59], [6.552, 9.536, 11.974], [3.386, 0.126, 6.913], [2.984, 1.991, 10.457], [0.994, 7.155, 10.389], [2.026, 5.938, 6.076], [9.292, 1.607, 11.714], [9.937, 0.697, 15.08], [6.952, 3.888, 8.752], [6.88, 1.986, 5.219], [7.811, 8.13, 5.454], [4.512, 8.522, 8.9], [0.859, 4.606, 8.371], [3.227, 3.639, 18.178], [1.946, 5.702, 15.321], [1.22, 8.806, 6.565], [0.98, 5.656, 11.047], [5.74, 5.925, 10.294], [9.922, 4.499, 5.828], [8.8, 5.603, 5.433], [1.813, 5.718, 7.677], [5.887, 7.891, 8.381], [2.162, 9.741, 12.078], [10.414, 5.72, 12.23], [4.778, 7.332, 12.494], [4.932, 5.23, 7.832], [3.539, 5.602, 5.61], [1.099, 2.856, 12.118], [0.637, 1.407, 9.821], [0.9, 5.006, 5.312], [4.9, 9.712, 9.913], [1.891, 8.164, 9.566], [7.968, 8.259, 10.065], [8.823, 8.553, 12.815], [4.967, 3.49, 5.918], [1.839, 7.519, 5.823], [2.173, 9.467, 10.495], [8.409, 1.913, 5.795], [7.998, 6.759, 7.67], [3.024, 1.074, 8.156], [6.568, 4.865, 23.088], [7.679, 3.116, 22.797], [10.469, 3.062, 20.426], [10.401, 10.113, 22.6], [8.952, 6.009, 19.138], [8.01, 1.366, 24.611], [3.103, 2.589, 15.602], [5.201, 1.363, 24.563], [10.4, 3.108, 22.596], [3.903, 10.113, 24.186], [1.173, 1.565, 21.041], [2.431, 10.112, 22.794], [7.681, 10.118, 22.798], [8.254, 7.926, 18.484], [1.316, 1.362, 23.077], [2.674, 1.009, 17.833], [1.318, 8.363, 23.079], [2.759, 8.364, 24.609], [2.758, 1.365, 24.603], [9.156, 3.113, 24.184], [1.318, 4.862, 23.078], [5.143, -0.299, 20.404], [9.809, 1.027, 16.677], [8.583, 2.877, 19.592], [6.568, 8.367, 23.086], [6.068, 8.339, 20.811], [7.439, 4.516, 18.682], [6.256, 1.367, 20.998], [5.152, 10.116, 22.604], [5.297, 6.461, 20.408], [2.402, 5.077, 19.33], [9.155, 10.115, 24.186], [8.012, 4.864, 24.614], [10.18, 5.538, 17.534], [10.453, 1.364, 24.556], [5.202, 4.864, 24.562], [2.43, 6.613, 22.796], [6.565, 1.366, 23.087], [3.356, 6.233, 15.999], [0.656, 1.763, 14.741], [3.904, 6.612, 24.188], [3.901, 3.113, 24.187], [5.205, 6.502, 16.885], [10.398, 6.612, 22.596], [5.202, 8.362, 24.559], [8.22, 4.035, 11.67], [2.759, 4.863, 24.608], [6.543, 6.638, 18.595], [2.643, 9.101, 15.503], [9.158, 6.613, 24.187], [8.012, 8.369, 24.613], [3.756, 1.412, 20.316], [4.96, 2.952, 20.584], [1.921, 8.476, 13.03], [5.15, 6.613, 22.603], [10.454, 4.861, 24.553], [5.15, 3.113, 22.604], [2.431, 3.115, 22.791], [10.454, 8.358, 24.555], [8.584, 5.886, 14.246], [3.315, 9.339, 19.901], [3.962, 6.578, 18.785], [3.958, 4.815, 20.642], [8.661, 1.118, 18.355], [7.362, 8.7, 16.883], [7.68, 6.616, 22.803], [2.012, 0.41, 19.633], [2.148, 2.936, 13.835], [5.92, 4.634, 17.028], [4.714, 8.525, 16.902], [1.207, 4.65, 20.931], [5.557, -0.07, 18.524], [5.586, 3.252, 13.324], [5.989, 2.981, 18.859], [2.277, 4.863, 13.989], [5.938, 2.576, 14.886], [0.65, 3.986, 18.666], [7.329, 6.764, 12.055], [5.721, 4.871, 12.822], [8.335, 7.769, 14.894], [6.014, 9.834, 16.958], [0.98, 0.318, 12.292], [4.443, 8.561, 14.315], [6.63, 2.123, 12.351], [1.059, 9.391, 18.616], [7.105, 1.09, 16.909], [8.559, 9.817, 19.079], [1.217, 8.602, 14.62], [8.725, 4.202, 17.226], [5.161, 0.65, 11.254], [6.957, 1.154, 15.133], [2.477, 5.053, 11.204], [5.826, -0.258, 15.151], [6.016, 7.163, 15.106], [3.384, 3.584, 11.12], [4.821, 2.662, 17.038], [0.163, 1.508, 18.912], [9.368, 7.298, 16.919], [3.929, 2.847, 12.731], [8.738, 5.482, 12.529], [2.571, 8.36, 17.814], [6.525, 4.896, 20.745], [10.334, 9.615, 14.932], [1.074, 4.629, 16.205], [1.286, 2.404, 17.084]]}, "run_times": ["melt and quench of 2 cells with the learned potential PET-MAD, 64 runs (177 atoms): 2,208 to 4,843 s each on 4 vCPUs (AMD EPYC, Intel Xeon).", "r²SCAN relaxation, 127 runs (177 atoms): 506 to 12,526 s each on 16 vCPUs (AMD EPYC, Intel Xeon).", "HSE06 single point, 4 runs (177 atoms): 598 to 713 s each on 16 vCPUs (AMD EPYC).", "r²SCAN relaxation, with no result as it passed its time limit: 21,604 s on 16 vCPUs (AMD EPYC)."]}